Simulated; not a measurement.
{"formula": "Zn2Pt3O8", "space_group": "C2/m", "property": "large polarons", "method": {"name": "r²SCAN, by Fröhlich's model and Feynman's solution of it, from the band masses, the Born charges and the vibrations at Γ", "program": "dft", "known_error": "In our tests on six simple semiconductors and halides, the electrons' coupling lay within 20% of the value that follows from measurements in five (listed by Devreese, arXiv:cond-mat/0004497) and was half of it in CuCl (whose measured phonon we took from memory), and holes, edges of d or f bands and compounds of Pb, Bi or Po weren't tested."}, "notes": ["Spin–orbit coupling is left out. Where an edge is made of the levels of Pt, other than s levels, it can change that carrier's mass severalfold, and the other values change with the mass.", "Masses are in electron masses, at the polar phonons' energy from each band edge, and α is the Fröhlich coupling. The model leaves out short-range forces, which can trap a carrier whatever its α.", "Here k is in the reciprocal vectors of the cell that is given.", "The remaining notes are on the crystal's structure and ground state.", "The gap of an oxide of Zn, Cd, In or tetravalent Sn in r²SCAN is often half the real one."], "structure": {"cell": {"a": 9.559, "b": 6.022, "c": 5.319, "beta": 100.87}, "sites": [["Zn", "4i", 0.3056, 0, 0.9224], ["Pt", "2a", 0, 0, 0], ["Pt", "4h", 0, 0.2509, 0.5], ["O", "4i", 0.1049, 0, 0.3643], ["O", "4i", 0.3935, 0, 0.6225], ["O", "8j", 0.1224, 0.2273, 0.8569]], "relaxed_in": "r²SCAN", "starting_structure": "a calculated one from the Alexandria database"}, "values": {"electron_frohlich_coupling": 1.33, "electron_polaron_binding_meV": 62, "electron_polaron_mass_m_e": 1.5, "hole_frohlich_coupling": 1.68, "hole_polaron_binding_meV": 78, "hole_polaron_mass_m_e": 2.2, "mean_longitudinal_polar_phonon_meV": 46}, "ground_state": {"method": "r²SCAN", "program": "dft", "energy_above_hull_meV_per_atom": 40, "magnetic_order": "none"}, "notes_on_the_results": {"notes": ["ε∞ is 6.37 and ε₀ is 11.1, and 1/ε∞ − 1/ε₀, as a mean over directions, is 0.0689. The longitudinal polar modes that screen most lie between 19 and 85 meV. One mean stands for them only roughly.", "Electrons, at a point near k = (0.64, 0, −0.41): the conductivity mass is 1.1, and α uses ⟨√m⟩² = 1.1. Summed over the polar modes, α is 1.33, and with a mean phonon of 46 meV the length √(ħ/2mω) is 8.6 Å. The polaron is bound by 62.0 meV, and its mass is 1.5. With the band's anisotropy, the coupling adds to the polaron's mass, to first order, as α = 1.50 would in a round band. By direction and band, the masses run from about 0.54 to 1.9 or more, so one mass stands for them only roughly. At 0.28 Å⁻¹ from this edge the band is still within 0.05 eV of it, where even the heaviest fitted mass would put it 0.16 eV away. So the band is flatter along that way than the model takes it to be, or has another valley there, and these carriers' values are rough.", "Holes, at the zone-boundary point k = (1, 0, 0): the conductivity mass is 1.6, and α uses ⟨√m⟩² = 1.7. Summed over the polar modes, α is 1.68, and with a mean phonon of 45 meV the length √(ħ/2mω) is 7.0 Å. The polaron is bound by 77.8 meV, and its mass is 2.2. Another valley at a point near k = (0.78, 0, 0.42), 0.09 eV further from the gap, is left out.", "Each band within 0.12 eV of an edge is calculated out to 0.4 Å⁻¹ from it, and interpolated smoothly between the calculated directions. The conductivity mass is from the carriers' mean squared speed in those bands, by Boltzmann's weights. Their kT is set to two fifths of the phonons' energy, so that a parabolic band's current would be carried at that energy.", "For the coupling and the range of masses, a band is taken as a parabola in each direction, which understates α and the polaron's mass where it flattens further out. Where it doesn't reach the phonons' energy, the parabola is fitted where it comes nearest to that, and is rough. In the coupling, a split-off band counts by its Boltzmann factor at 300 K, or is left out if it's over 0.04 eV away and flat in some direction. A polaron's mass is the conductivity mass times the factor that Feynman's whole solution gives for the ellipsoid that best fits its band."]}, "run_times": {"this_property": ["r²SCAN DFPT Γ-point phonons, permittivity and Born charges with their ground state (13 atoms, 5×5×5 k-mesh, further k-points of its own for the field's response): 51 s on 16 vCPUs (Intel Xeon).", "r²SCAN single point with band energies, 2 runs (13 atoms, 64 k-points): 10 s (bands at 105 k-points) and 18 s (bands at 197 k-points) on 16 vCPUs (Intel Xeon).", "r²SCAN single point with band energies, 7 runs (13 atoms, 64 k-points): from 7 s to 11 s (both of those: bands at 8 k-points) on 4 vCPUs (Intel Xeon), summing to 62 s.", "r²SCAN single point with band energies, 4 runs (13 atoms, 64 k-points): from 6 s to 13 s (both of those: bands at 15 k-points) on 4 vCPUs (Intel Xeon), summing to 41 s.", "Together these used 28 vCPU-minutes."]}}